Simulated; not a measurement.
{"formula": "Bi2AsS2", "space_group": "C2/m", "property": "point defect", "of": {"defect": "As vacancy"}, "method": {"name": "HSE06 supercell at one k-point, with the atoms held where r²SCAN+rVV10 left them after a search in PBEsol, and corrected for its size", "program": "VASP 6.6.1, with our DFT code for the band gap and the permittivities, our DFT code for the step to the valence-band top, and pydefect 0.10.1 for the correction", "known_error": "This sort of defect wasn't checked systematically, but donors' levels deeper than 0.1 eV were 0.3 eV from measured ones on average, and anion vacancies' 0.5 eV. Any check of this hybrid's levels against measurement, here or in the notes, used r²SCAN's step from the supercell's highest filled level to the valence-band top. None was repeated with the hybrid's own step, which is used here. That step is calculated in our DFT code, and is taken to be the same in VASP."}, "notes": ["Only the nearest neighbours are listed, so longer bonds may be left out.", "The remaining notes are on the crystal's structure and ground state.", "Without spin–orbit coupling, the gap in r²SCAN+rVV10 of a compound of Pb, Bi or Po can be far wider than the real one, as it is in PbTe and Bi₂Te₃.", "With spin–orbit coupling a gap in r²SCAN+rVV10 is usually too narrow, so it needn't be nearer the real one than the gap without."], "caution": "Some of these results are doubtful; see the notes after them.", "values": {"host_band_gap_eV": 0.68, "stable_charges": [1, 0, -1], "transition_levels": [{"charges": "+1/0", "above_valence_band_eV": 0.49, "below_conduction_band_eV": 0.19}, {"charges": "0/-1", "above_valence_band_eV": 0.49, "below_conduction_band_eV": 0.19}]}, "structure": {"cell": {"a": 10.841, "b": 4.057, "c": 12.699, "beta": 112.94}, "sites": [["Bi", "4i", 0.087, 0, 0.3975], ["Bi", "4i", 0.2736, 0, 0.8331], ["As", "4i", 0.1152, 0, 0.0088], ["S", "4i", 0.3317, 0, 0.4211], ["S", "4i", 0.4737, 0, 0.7634]], "relaxed_in": "r²SCAN+rVV10", "starting_structure": "a calculated one, made by putting other elements into a structure from the Materials Project or the Crystallography Open Database and relaxing it with the learned potential PET-OMat"}, "ground_state": {"method": "r²SCAN+rVV10", "program": "our DFT code", "energy_above_hull_meV_per_atom": 15, "magnetic_order": "none"}, "notes_on_the_results": {"notes": ["Charges from +3 to −1 were calculated, in a supercell of 50 atoms whose images lie 10.8 Å apart. There, at one mean-value k-point, away from Γ, VASP relaxed 16 defect structures with PBEsol, and then, with r²SCAN+rVV10, the best at each charge that the defect held. A relaxation stops, often at its first step in the second functional, once it is predicted to gain under 4 meV more in the first or 8 meV in the second, and that gain is counted. One that runs out of steps may have up to 50 meV left. The size correction (after Kumagai and Oba) uses a static permittivity of 17 to 65 by axis, from our DFT code's perturbation theory with r²SCAN. That functional gives this crystal a direct gap of only 0.53 eV, so the permittivity is a rough one, from a coarse k-mesh that avoids the points of high symmetry.", "VASP then ran HSE06 on three of the defect's structures and on the perfect cell, with the atoms held. Those are the states that were stable in r²SCAN or might become so, and the hybrid hasn't tested any other charge. The valence-band top is the perfect cell's highest level, moved by HSE06's own step from its k-point to the true top, and the gap of 0.7 eV is HSE06's by our DFT code. Spin–orbit coupling is left out, and may narrow that gap by up to about 1 eV. The step from the perfect cell's highest filled level to the valence-band top is 0.43 eV, by two HSE06 runs in our DFT code on r²SCAN+rVV10's structures: the perfect supercell at its one k-point, and the crystal's own cell on a k-mesh. Having only one k-point shifts that level, usually downwards through the exact exchange, and counting the step from it cancels that error.", "As the Fermi level rises through the gap, the defect's charge goes from +1 to 0, then −1. (+1/0) lies 0.49 eV above the valence-band top and 0.19 eV below the conduction-band bottom. (0/−1) lies 0.49 eV above the valence-band top and 0.19 eV below the conduction-band bottom.", "Counting from the valence-band top, the study from r²SCAN+rVV10's energies, in the same gap, has (+1/0) at 0.40 eV; (0/−1) at 0.47 eV.", "At a charge of +1, one Bi atom nearby moves 1.0 Å towards the site, and then has 1 S at 2.58 Å and 2 As at 2.81 to 2.88 Å, while one other Bi atom moves 0.6 Å away from the site, and 4 atoms have between them formed 1 Bi–S bond of 2.75 Å and 1 As–Bi bond of 2.88 Å. At a charge of 0, with one unpaired electron and 60% of the atoms' spin on one Bi, one Bi atom nearby moves 1.1 Å towards the site, and then has 1 S at 2.59 Å and 2 As at 2.85 Å. At a charge of −1, one Bi atom nearby moves 1.1 Å towards the site, and then has 1 S at 2.61 Å and 2 As at 2.83 to 2.93 Å.", "The charge 0 is stable by only 0.01 eV, which is within this method's error, so it may not be stable at all."]}, "run_times": {"this_property": ["Our DFT code, r²SCAN single point, 2 runs (10 atoms): 8 s (36 k-points) and 12 s (180 k-points) on 4 vCPUs (Intel Xeon).", "Our DFT code, r²SCAN single point with band energies, 3 runs (10 atoms): from 14 s (100 k-points, bands at 4 k-points) to 22 s (108 k-points, bands at 39 k-points) on 4 vCPUs, summing to 58 s.", "Our DFT code, HSE06 single point with band energies (10 atoms, 100 k-points, bands at 5 k-points): 4.3 min on 16 vCPUs (AMD EPYC).", "Our DFT code, r²SCAN DFPT permittivity and Born charges with their ground state (10 atoms, 40 k-points): 2.0 min on 16 vCPUs (AMD EPYC).", "Our DFT code, r²SCAN DFPT Γ-point phonons with their ground state (10 atoms, 40 k-points): 7.0 min on 16 vCPUs (AMD EPYC).", "pydefect, finite-size charge corrections, 20 runs: 2 to 5 s each on 4 vCPUs, summing to 55 s.", "Our DFT code, HSE06 single point of the perfect supercell for the step to the valence-band top (50 atoms, 1 k-point): 24 s on 16 vCPUs (Intel Xeon).", "Our DFT code, HSE06 single point with band edges for the step to the valence-band top (10 atoms, 105 k-points): 42 s on 16 vCPUs (Intel Xeon).", "Its runs, timed or not, include those on the perfect crystal, and the semilocal search for the defect's structures."]}}